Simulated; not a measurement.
{"title": "As₄(g) → As₄*, on H-covered InP(001)-2×2", "sort": "adsorption of a growth species", "process": "epitaxy on InP from the vapour, or its doping, pretreatment or contamination", "equation": "As₄(g) → As₄*", "surface": "H-covered InP(001)-2×2: rows of P dimers. One atom of each dimer bears H. In the equation, * marks a group on the surface.", "molecules": ["tetraarsenic"], "series": [{"series": "adsorption of a growth species, as the reaction changes (crystal: InP; face: (001)-2×2; cover: H)", "what_changes": "the reaction", "here": "As₄(g) → As₄*"}, {"series": "adsorption of a growth species, as the crystal changes (reaction: As₄(g) → As₄*; face: (001)-2×2; cover: H)", "what_changes": "the crystal", "here": "InP"}], "method": {"slab": "The slab has 7 atomic layers, and was built at the bulk's r²SCAN+rVV10 lattice constants. Its lowest two layers are held, as is the underside's ending of H on three dangling bonds in four. The top's reconstruction and cover were chosen, and weren't tested against others. For this record DFT relaxed all but the 28 held atoms of the slab's 72 (In₂₄P₃₂H₁₆), in a periodic cell of 11.77 by 11.77 Å at 90° (1.39 nm²) that is 25 Å high. Any DFT that went into making the slab beforehand, as for its lattice constants, was done in our DFT code, another plane-wave PAW code.", "dft": "Plane-wave PAW DFT in VASP 6.6.1, with a cutoff of 500 eV, a 2×2 mesh of k-points shifted from Γ by 0.5 and 0.5 of a step, Gaussian smearing of 0.02 eV and a dipole correction. Each gas is one molecule in a box, at the same cutoff. The PAW datasets are VASP's As_d, H_GW, In_d and P_h, whose projectors are applied in real space on slabs. Structures were converged on r²SCAN+rVV10's own forces, to 0.03 eV/Å unless a doubt says otherwise, by our optimiser, in which a learned potential only chooses the next point. Each energy is then a single point from a fresh start, with its total moment held at a whole number. Where a closed shell on a slab had orbitals that polarise easily, or a narrow gap, a start with opposed moments was tried too, and a triplet if that won, if the gap was narrow or, in r²SCAN+rVV10, if one atom had filled and empty levels close together. A molecule with a small gap was tried at other total moments. Other methods began from r²SCAN+rVV10's moments, and on a slab kept an open shell's total. The lowest state is given, and that search can miss a lower one. The values in HSE06-D3(BJ), rev-vdW-DF2 and RPBE are such single points on r²SCAN+rVV10's structures, and not those methods' own minima or saddles. RPBE has no dispersion term, so can put a state that dispersion binds, as it does a large adsorbed molecule, far too high. Short launches in RPBE start each run, seed its spins, and print the charges of r²SCAN+rVV10's orbitals, which they then hold still. Their energies and forces, of which VASP can warn, aren't used.", "search": "Where a state's sites or forms were searched, that was done with the potential PET-MAD (PET-MAD-S 1.6, learned from r²SCAN without spin), with D3(BJ) added. DFT relaxed the lowest few, and its lowest is given, passing over any that were seen to have split or swapped atoms. A lower form may exist."}, "known_errors": ["This sort of step hasn't been checked against measurements. Where 17 of our saddles' energies from the gas were set against experiments, mostly for small molecules on silicon and metals, r²SCAN+rVV10 was off by 0.38 eV on average (70% of their mean size), and too low in 16. On the same structures the error was 0.30 eV (55%) in rev-vdW-DF2, 0.28 eV (51%) in RPBE. These checks, and any counts of repeated searches, are from calculations in our DFT code, another code. On our DFT code's structures for 81 cases, VASP's barriers and energies differed from that code's by a mean 0.016 eV in r²SCAN+rVV10 (1.4% of their mean size), by 0.009 eV or less in HSE06-D3(BJ) and RPBE (under 1%), and by 0.031 eV in rev-vdW-DF2 (3%). In the 38 quickest of 64 cases that were repeated whole, r²SCAN+rVV10's values differed by a median 0.013 eV (1%). But three of those searches ended with another path or site, and had values up to fourfold, or 1.5 eV, apart.", "In our DFT code, a finer k-mesh moved barriers and reaction energies by under 0.01 eV on average (under 1%), and by 0.17 eV at most.", "Energies are electronic ones, extrapolated to no smearing, with no zero-point, thermal or entropy terms and no spin–orbit coupling. They hold for this slab and coverage, and the slab's size wasn't varied for this case."], "values": [{"quantity": "adsorption energy", "definition": "The energy with the molecule in the lowest place that was found, less that of the surface and the molecule apart, so it's negative where it binds. No path from the gas was calculated. Forms in which it takes a covering atom from the surface, which can lie lower, were passed over.", "eV": {"r²SCAN+rVV10": -0.64, "HSE06-D3(BJ)": -0.99, "rev-vdW-DF2": -0.59, "RPBE": 0.3}, "agreement": "The slab's 3 methods with dispersion agree on the sign, and span 0.40 eV, or 62% of r²SCAN+rVV10's value. RPBE, without dispersion, has the opposite sign to r²SCAN+rVV10."}], "notes": ["HSE06-D3(BJ)'s exact exchange is on VASP's coarser grid (PRECFOCK = Fast). "], "states": {"about": "All of these are r²SCAN+rVV10's, unless a key names another method. An atom's number is its place in the cell, and a bonded neighbour is any atom within about 1.3 times the sum of the covalent radii, which at a saddle can be a mere contact. A slab's gap and edges are those of the whole thin slab at its k-points, surface states and underside included, so they aren't the material's own. Those points omit Γ, so they can overstate even the slab's gap, and serve only to compare states. Where a molecule has no bound empty level, its LUMO is a state of its box. The dipole is the whole cell's, and is positive where its positive end is on top. Bader's charges are left out where their basins were doubtful, and on a slab with covalent bonds between like atoms, where their signs can mislead. Hirshfeld's are on another scale, and are usually several times smaller. ", "each": [{"state": "the surface", "formula": "In₂₄P₃₂H₁₆", "forms_relaxed_by_dft": 1, "gap_eV": {"r²SCAN+rVV10": 1.46, "HSE06-D3(BJ)": 1.9}, "band_edges_from_the_vacuum_eV": {"r²SCAN+rVV10": {"highest_filled": -5.05, "lowest_empty": -3.59}, "HSE06-D3(BJ)": {"highest_filled": -5.3, "lowest_empty": -3.4}}, "dipole_e_Å": -0.2}, {"state": "As₄ in the gas", "formula": "As₄", "bonded_neighbours_Å": {"As1": "As3 2.42, As2 2.43, As4 2.43", "As2": "As4 2.42, As1 2.43, As3 2.43"}, "hirshfeld_charges_e": {"As1": 0.0, "As2": 0.0}, "homo_lumo_gap_eV": {"r²SCAN+rVV10": 4.6, "HSE06-D3(BJ)": 5.15}}, {"state": "As₄ on the surface", "formula": "In₂₄As₄P₃₂H₁₆", "forms_relaxed_by_dft": 2, "bonded_neighbours_Å": {"As73": "As76 2.42, As75 2.43, As74 2.43", "As74": "As75 2.41, As73 2.43, As76 2.44"}, "hirshfeld_charges_e": {"As73": 0.01, "As74": 0.03}, "gap_eV": {"r²SCAN+rVV10": 1.47, "HSE06-D3(BJ)": 1.9}, "band_edges_from_the_vacuum_eV": {"r²SCAN+rVV10": {"highest_filled": -4.86, "lowest_empty": -3.4}, "HSE06-D3(BJ)": {"highest_filled": -5.12, "lowest_empty": -3.22}}, "dipole_e_Å": -0.05, "positions_Å": "As73 7.35 1.50 17.15; As74 9.10 3.14 17.57; As75 8.87 1.23 19.03; As76 7.16 2.99 19.05"}]}, "run_times": ["relaxations with the learned potential PET-MAD and D3(BJ) (76 atoms): 304 s on 8 vCPUs (AMD EPYC).", "r²SCAN+rVV10 relaxation in VASP, with the learned potential PET-MAD choosing the steps, 3 runs (72 to 76 atoms): 896 to 2,043 s each on 32 vCPUs (AMD EPYC).", "r²SCAN+rVV10 single point in VASP, after a rough start in RPBE, 3 runs (72 to 76 atoms): 605 to 1,813 s each on 32 vCPUs (AMD EPYC).", "rev-vdW-DF2 single point in VASP, after a rough start in RPBE, 2 runs (72 to 76 atoms): 314 to 439 s each on 32 vCPUs (AMD EPYC).", "RPBE single point in VASP, after a rough start in RPBE, 2 runs (72 to 76 atoms): 285 to 621 s each on 32 vCPUs (AMD EPYC).", "HSE06-D3(BJ) single point in VASP, after a rough start in RPBE, 2 runs (72 to 76 atoms): 3,371 to 10,546 s each on 32 vCPUs (AMD EPYC).", "r²SCAN+rVV10 relaxation of a molecule in VASP, with the learned potential PET-MAD choosing the steps (4 atoms): 1,294 s on 8 vCPUs (Intel Xeon).", "r²SCAN+rVV10 single point of a molecule in VASP, after a rough start in RPBE (4 atoms): 124 s on 8 vCPUs (AMD EPYC).", "rev-vdW-DF2 single point of a molecule in VASP, after a rough start in RPBE (4 atoms): 41 s on 8 vCPUs (AMD EPYC).", "RPBE single point of a molecule in VASP, after a rough start in RPBE (4 atoms): 36 s on 8 vCPUs (Intel Xeon).", "HSE06-D3(BJ) single point of a molecule in VASP, after a rough start in RPBE (4 atoms): 40 s on 8 vCPUs (Intel Xeon)."]}